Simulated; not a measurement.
{"formula": "La2Pd2GeBi", "space_group": "P-6m2", "property": "orbital make-up of the electronic states", "method": {"name": "r²SCAN, with Löwdin's projections of the states", "program": "our DFT code", "known_error": "In our tests on 61 crystals, our DFT code and VASP agreed within 0.05 eV on a centre and 1 point on a share nine times in ten, but another choice of orbitals often changes a share by 10 to 60% of itself, and typically moves a centre by 0.1 eV, or by 0.3 for an early metal's d and 0.7 for a metal's p."}, "notes": ["Our DFT code projects the states on free atoms' orbitals, made orthogonal by Löwdin's method, and our own script averages over energy, so counts and shares are approximate.", "A shell's centre is the mean energy of the middle 80% of its filled states, over all its element's atoms, and its marks are the means around their 10% and 90% points. Its count includes its share of the bonds, so a formally empty shell has one too.", "Energies are from the Fermi level, and states are counted down to −12 eV, or −17 for La 5d, Ge 4s, Ge 4p, Bi 6s and Bi 6p. A shell may have gaps between its marks, so its centre is a mean and needn't be a level. Weight in a distant band can pull a mark far out, and the centre too.", "Densities of states are of both spins, and are converged to about 5%, except beside narrow peaks and in dips. Those at the Fermi level are averaged over about 0.1 eV, so beside a steep edge they take in its tail.", "The rest of the states lies in shells that aren't named, such as most elements' outer s, or in no orbital, as between the atoms. Most metals' empty p shells aren't projected on, so their neighbours' counts and shares take in part of that weight.", "The d shell of La is wide enough to take in part of the neighbours' states, so its weight in the filled states and at the Fermi level can be too high.", "The f shell of La is empty in the free atom, so its count is mixed in from other states, and its weight in the filled states and at the Fermi level depends much on the projection.", "These states are calculated without spin–orbit coupling, which would split Bi 6p."], "structure": {"cell": {"a": 4.541, "c": 8.47}, "sites": [["La", "2g", 0, 0, 0.2688], ["Pd", "1c", "1/3", "2/3", 0], ["Pd", "1f", "2/3", "1/3", 0.5], ["Ge", "1d", "1/3", "2/3", 0.5], ["Bi", "1e", "2/3", "1/3", 0]], "relaxed_in": "r²SCAN", "starting_structure": "a calculated one from the Open Quantum Materials Database"}, "values": {"filled_shells": {"La 5d": {"electrons_per_atom": 1.9, "centre_eV": -2.02, "lower_mark_eV": null, "upper_mark_eV": -0.2}, "La 4f": {"electrons_per_atom": 0.2, "centre_eV": -1.32, "lower_mark_eV": -3.9, "upper_mark_eV": -0.2}, "Pd 4d": {"electrons_per_atom": 9.3, "centre_eV": -2.87, "lower_mark_eV": -3.9, "upper_mark_eV": -1.6}, "Ge 4s": {"electrons_per_atom": 1.4, "centre_eV": -8.12, "lower_mark_eV": -8.4, "upper_mark_eV": -4.8}, "Ge 4p": {"electrons_per_atom": 3.0, "centre_eV": -1.73, "lower_mark_eV": -3.8, "upper_mark_eV": -0.2}, "Bi 6s": {"electrons_per_atom": 1.6, "centre_eV": -11.05, "lower_mark_eV": -11.3, "upper_mark_eV": -8.0}, "Bi 6p": {"electrons_per_atom": 3.6, "centre_eV": -2.46, "lower_mark_eV": -4.5, "upper_mark_eV": -0.4}}, "states_at_the_fermi_level_per_eV_per_atom": 0.58, "mean_states_per_eV_per_atom_in_ranges_from_the_fermi_level": {"−1.5 to 0 eV": 0.79, "−0.3 to 0 eV": 0.98, "0 to 0.3 eV": 0.33, "0 to 1.5 eV": 0.47}, "shares_at_the_fermi_level_percent": {"Ge 4p": 31, "La 5d": 30, "Pd 4d": 19, "Bi 6p": 11, "La 4f": 4, "the rest": 4}, "states_at_the_fermi_level_per_eV_per_atom_of_its_element": {"La 5d": 0.51, "La 4f": 0.075, "Pd 4d": 0.33, "Ge 4s": 0.008, "Ge 4p": 1.06, "Bi 6s": 0.011, "Bi 6p": 0.4}}, "ground_state": {"method": "r²SCAN", "program": "our DFT code", "energy_above_hull_meV_per_atom": 81, "magnetic_order": "none"}, "notes_on_the_results": {"notes": ["Part of La 5d lies far down, among the s bands, which pull its lower mark down to −6.4 eV, so that isn't given as a value.", "Within 1.5 eV of the Fermi level the density of states, per eV and atom and averaged over about 0.1 eV, is highest (1.19) at +1.10 eV. It stays above half of that from +0.88 to +1.33 eV. Within 1.5 eV of the Fermi level it is lowest (0.079) at +0.65 eV."]}, "run_times": {"this_property": ["Our DFT code, r²SCAN single point with density of states (6 atoms, 405 k-points, 2,312-point k-mesh for the density of states): 66 s on 4 vCPUs (Intel Xeon)."]}}